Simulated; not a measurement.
{"formula": "LaFeN2", "space_group": "P3_121", "property": "lattice thermal conductivity", "of": {"temperature_K": 600}, "method": {"name": "the phonons' Boltzmann equation with three-phonon, four-phonon and isotope scattering but none by spins, and wave-like tunnelling between branches, on forces from r²SCAN", "program": "The DFT code, phono3py 4.13 and FourPhonon 1.3, with our own scripts for the force constants", "known_error": "In our test of r²SCAN near 300 K on 44 crystals that are bonded in three dimensions, it lay typically 13% above single crystals' measured values and 50% above polycrystals', and one in ten was off by a factor of 2. None of those was a metal or a magnet, or held hydrogen."}, "notes": ["The crystal is taken as perfectly ordered, and any mixing of its elements on one kind of site, as in a solid solution, would usually lower the conductivity, and greatly if their masses differ widely.", "The conductivity is a mean over directions, for the perfect lattice as it is at 0 K, whether or not that survives to this temperature.", "The force constants were fitted to the forces in 58 randomly displaced supercells, with Born charges found by perturbation theory with PBEsol+U, on the crystal as relaxed in that, with a U of 3.5 eV on Fe.", "The forces are those of the antiferromagnetic state that was calculated, at 0 K. Heat that the spins carry is left out, and so is their scattering of phonons. That scattering would lower the lattice's part, above all where the spins are disordered. In our test at 300 K, MnF₂, MnO and MnTe, and NiO and Fe₂O₃ with a U, came out at 0.7 to 1.4 times their measured conductivities, but Cr₂O₃ at 3.4 times.", "The strongest bonds set the cubic forces' share, which says little of a loosely held atom.", "The carriers' medians are weighted by the heat that each mode carries, and that of the free path needn't be the product of the other two. These medians follow whichever modes still carry the heat, so more scattering can raise them.", "Branches are counted from the lowest at each wavevector.", "The phonons' mesh has 729 wavevectors, and a listed mode's share of the heat is that of all its equivalent wavevectors together. The modes nearest Γ also stand for the longer waves that the mesh misses, so their shares, and those of the lowest frequencies, depend on the mesh.", "Tunnelling between branches is in the conductivity, and is left out of the shares of the heat and of the medians.", "The heat capacity and the diffusivity too are the vibrations' alone.", "Wavevectors q are in the reciprocal axes of the conventional cell.", "The remaining notes are on the crystal's structure and ground state.", "r²SCAN can choose the wrong magnetic order, or give one to a crystal that really has none."], "caution": "The crystal's structure or ground state is in some doubt; see the notes after the results.", "values": {"conductivity_W_per_m_K": 3.8, "conductivity_by_axis_W_per_m_K": {"a": 3.5, "b": 3.5, "c": 4.3}, "isotopically_pure_conductivity_W_per_m_K": 3.8, "conductivity_in_100_nm_grains_W_per_m_K": 2.5, "conductivity_by_axis_within_one_100_nm_grain_W_per_m_K": {"a": 2.3, "b": 2.3, "c": 2.9}, "frequency_below_which_heat_is_carried_in_100_nm_grains_cm-1": {"50%": 62, "90%": 134}, "percent_of_heat_by_the_lowest_three_branches_in_100_nm_grains": 79, "lattice_thermal_diffusivity_mm2_per_s": 1.4, "isochoric_heat_capacity_MJ_per_m3_K": 2.64, "heat_carriers": {"median_free_path_nm": 40, "median_speed_km_per_s": 3.0, "median_lifetime_ps": 13, "percent_of_heat_capacity_that_carries_half_the_heat": 0.39}, "frequency_below_which_heat_is_carried_cm-1": {"50%": 54, "90%": 109}, "percent_of_heat_by_frequency_cm-1": {"0 to 40": 31, "40 to 60": 32, "60 to 80": 20, "80 to 100": 6, "100 to 120": 3, "120 to 140": 3, "140 to 160": 0, "160 to 180": 0, "180 to 200": 1, "over 200": 5}, "percent_of_heat_by_branch": {"1": 26, "2": 32, "3": 28, "4": 2, "5": 2, "6": 1, "7 to 36": 9}, "modes_that_carry_the_most_heat": [{"branch": 3, "at": "q = (1/9, 0, 0)", "equivalent_wavevectors": 6, "frequency_cm-1": 44, "speed_km_per_s": 5.5, "lifetime_ps": 20, "percent_of_heat": 6.8}, {"branch": 1, "at": "q = (1/9, 0, 0)", "equivalent_wavevectors": 6, "frequency_cm-1": 24, "speed_km_per_s": 3.1, "lifetime_ps": 57, "percent_of_heat": 5.9}, {"branch": 2, "at": "q = (1/9, 0, 0)", "equivalent_wavevectors": 6, "frequency_cm-1": 25, "speed_km_per_s": 3.1, "lifetime_ps": 43, "percent_of_heat": 4.6}, {"branch": 3, "at": "q = (0, 0, 1/9)", "equivalent_wavevectors": 2, "frequency_cm-1": 34, "speed_km_per_s": 5.8, "lifetime_ps": 36, "percent_of_heat": 3.5}, {"branch": 2, "at": "q = (0, 1/9, 1/9)", "equivalent_wavevectors": 6, "frequency_cm-1": 31, "speed_km_per_s": 3.1, "lifetime_ps": 41, "percent_of_heat": 3.4}, {"branch": 3, "at": "q = (1/9, 0, 1/9)", "equivalent_wavevectors": 6, "frequency_cm-1": 55, "speed_km_per_s": 5.5, "lifetime_ps": 13, "percent_of_heat": 3.4}, {"branch": 2, "at": "q = (1/9, 0, 1/9)", "equivalent_wavevectors": 6, "frequency_cm-1": 31, "speed_km_per_s": 3.1, "lifetime_ps": 39, "percent_of_heat": 3.4}, {"branch": 3, "at": "q = (0, 1/9, 1/9)", "equivalent_wavevectors": 6, "frequency_cm-1": 55, "speed_km_per_s": 5.4, "lifetime_ps": 13, "percent_of_heat": 3.3}], "heat_capacity_weighted_anharmonic_linewidth_percent_of_frequency": 3.0, "cubic_forces_at_classical_thermal_displacements_percent_of_harmonic": 22, "four_phonon_percent_of_heat_carrying_phonons_scattering": 7, "tunnelling_percent_of_conductivity": 9}, "structure": {"cell": {"a": 5.628, "c": 6.458}, "sites": [["La", "3a", 0.3489, 0, "1/3"], ["Fe", "3b", 0.4182, 0, "5/6"], ["N", "6c", 0.1202, 0.6908, 0.9534]], "relaxed_in": "r²SCAN", "starting_structure": "a calculated one from the Alexandria database"}, "ground_state": {"method": "r²SCAN", "program": "dft", "energy_above_hull_meV_per_atom": 0, "magnetic_order": "antiferromagnetic"}, "notes_on_the_results": {"notes": ["The conductivity would be 7% higher without four-phonon scattering, and unchanged in the relaxation-time approximation.", "Our own correction for the longest sound waves, which phono3py's mesh samples poorly, gives 16% of the conductivity.", "The grains' walls are taken to scatter every phonon. The conductivity in grains includes 0.34 W/(m K) of tunnelling, which was calculated again with the walls' scattering added to the modes' widths. The values by axis within one grain include tunnelling.", "Tunnelling isn't calculated again for the mean values without four-phonon scattering and with one isotope of each element, but is held at 0.33 W/(m K).", "By the fitted force constants, the lowest optical mode at Γ is 108 cm⁻¹, moving the atoms mostly along c, with 84% of its kinetic energy on La; and the lowest mode of the waves that double the cell, at M, is 66 cm⁻¹, moving the atoms mostly perpendicular to c, with 84% of its kinetic energy on La. A mode can be low because its atoms are heavy, so these shares needn't show which atom is held most loosely.", "A separate calculation of its harmonic spectrum, by frozen waves, found no imaginary mode at its own wavevectors.", "The remaining notes are on the crystal's structure and ground state.", "Without a U, the gap in r²SCAN of a compound with moments on an open d shell can be several times too narrow."]}, "run_times": {"this_property": ["Drawing of randomly displaced supercells: 2 s on 4 vCPUs (AMD EPYC).", "r²SCAN single point, 62 runs (spin-polarised): from 31 s (72 atoms, 2×2×2 k-mesh) to 2.1 min (120 atoms, 2×2×2 k-mesh) on 16 vCPUs (AMD EPYC), summing to 68 min.", "PBEsol+U single point (24 atoms, 36 k-points, spin-polarised): 15 s on 4 vCPUs (AMD EPYC).", "PBEsol+U single point (24 atoms, 144 k-points, spin-polarised): 16 s on 16 vCPUs (AMD EPYC).", "PBEsol+U relaxation (24 atoms, 36 k-points, spin-polarised, 5 steps): 15 s on 16 vCPUs (AMD EPYC).", "PBEsol+U single point with band energies, 2 runs (24 atoms, 144 k-points, spin-polarised): 26 s (bands at 24 k-points) and 41 s (bands at 52 k-points) on 16 vCPUs (AMD EPYC).", "PBEsol+U DFPT permittivity and Born charges with their ground state (24 atoms, 75 k-points, further k-points of its own for the field's response, spin-polarised): 66 s on 16 vCPUs (AMD EPYC).", "phono3py and FourPhonon, phonon Boltzmann transport with three-phonon scattering and randomly sampled four-phonon processes, after a fit of force constants to given forces (12 atoms, 729 three-phonon q-points): 3.4 min on 16 vCPUs (AMD EPYC).", "Together these used 20 vCPU-hours."]}}